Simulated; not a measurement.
{"formula": "Ca3Mn2N4", "space_group": "C2/m", "property": "band gap", "method": {"name": "HSE06, without phonons or spin–orbit coupling", "program": "dft", "known_error": "In our tests on 44 magnetic insulators of 3d metals, HSE06 missed the measured gap, mostly an edge of absorption, by 0.7 eV on average, and was usually too wide."}, "notes": ["Whether the gap is direct is judged in the zone of the magnetic cell, which is twice as large as the crystal's primitive cell and folds its bands.", "HSE06 can hold up moments and open a false gap in a compound that is really a metal, as many with one d electron or a mixed valence are.", "The remaining notes are on the crystal's structure and ground state.", "r²SCAN can give a metal moments that are too large, or that the real one lacks, and can choose the wrong order."], "caution": "The crystal's structure or ground state is in some doubt; see the notes after the results.", "structure": {"cell": {"a": 11.192, "b": 3.403, "c": 8.884, "beta": 131.2}, "sites": [["Ca", "2a", 0, 0, 0], ["Ca", "4i", 0.3907, 0, 0.2148], ["Mn", "4i", 0.2707, 0, 0.6335], ["N", "4i", 0.12, 0, 0.3449], ["N", "4i", 0.2919, 0, 0.8627]], "relaxed_in": "r²SCAN", "starting_structure": "a calculated one from the Alexandria database"}, "values": {"band_gap_eV": 0.14, "gap_type": "direct", "least_direct_gap_eV": 0.14}, "ground_state": {"method": "r²SCAN", "program": "dft", "energy_above_hull_meV_per_atom": 44, "band_gap_eV": 0.0, "magnetic_order": "antiferromagnetic"}, "notes_on_the_results": {"notes": ["The remaining notes are on the crystal's structure and ground state.", "Without a U, r²SCAN may turn an insulating nitride with moments into a metal: in our tests HSE06 opened a gap of over 0.3 eV in 12 of 40 such metals."]}, "run_times": {"this_property": ["HSE06 single point with band energies, 2 runs (18 atoms, 80 k-points, bands at 5 k-points, spin-polarised): 79 to 83 s each on 16 vCPUs (AMD EPYC).", "HSE06 single point with band energies (18 atoms, 80 k-points, bands at 5 k-points, spin-polarised): 51 s on 32 vCPUs (AMD EPYC).", "PBEsol+U single point, 2 runs (18 atoms, 15 k-points, spin-polarised): 9 to 11 s each on 4 vCPUs (AMD EPYC).", "PBEsol+U search for the lowest filling of the orbitals (18 atoms, 15 k-points, spin-polarised, light settings): 9 s on 4 vCPUs (AMD EPYC).", "Together these used 72 vCPU-minutes."]}}